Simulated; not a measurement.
{"formula": "BaMo(PO4)2", "space_group": "P-3", "property": "relaxed structure and formation energy", "method": {"name": "r²SCAN+U (U = 2.7 eV on Mo)", "program": "dft", "known_error": "On oxides and halides with a U in our tests, it missed measured formation enthalpies by 0.03 eV per atom and volumes by 1% on average. Its competing phases and elements may have used any of our builds. Put on one zero, their energies agreed within 0.13 meV per atom in nine of ten, but about one magnetic run in fifty ended in another state."}, "notes": ["A learned potential took the relaxation's first steps, and DFT finished it. No distortion of lower symmetry was looked for, except any that an order of spins or orbitals brings, so the crystal may be unstable against one.", "The hull is built from a list of measured and predicted phases of these elements, in the same method. Most of those were relaxed by a learned potential and then loosely by DFT, which in a few left the potential's cell as it was.", "The energies of the metals with a U, and of O₂, F₂ and Cl₂, each have a shift that is fitted to measured formation enthalpies.", "A label such as O1 counts that element's sites, in the structure's order.", "The formation energy is relative to bcc Ba, Mo's fitted energy, black P (measured enthalpies usually start from red P or else from white P, which lies higher) and O₂'s fitted energy.", "The gap in r²SCAN+U may be too narrow, but a U on Mo or W can also open a gap in a crystal that is really a metal.", "r²SCAN+U can choose the wrong magnetic order, or give one to a crystal that really has none."], "caution": "Some of these results are doubtful; see the notes after them.", "values": {"formation_energy_eV_per_atom": -2.692, "energy_above_hull_meV_per_atom": 6, "band_gap_eV": 1.56, "gap_is_direct": false, "least_direct_gap_eV": 1.73, "density_g_per_cm3": 4.31, "volume_Å3_per_atom": 13.6, "magnetic_order": "ferromagnetic", "kind_of_order_is_decided_in_this_method": false, "net_moment_μB_per_formula_unit": 2.0, "dimensions_of_bonding": 3, "is_polar": false, "nearest_neighbours_Å": {"P–O": 1.51, "Mo–O": 2.02, "Ba–O": 2.9}, "neighbours": {"Ba": "12 O (6 at 2.90 and 6 at 3.09 Å)", "Mo": "6 O at 2.02 Å [MoO₆ octahedron, angles 85 to 95°]", "P": "4 O (1 at 1.51 and 3 at 1.55 Å)", "O1": "1 P at 1.51 Å and 3 Ba at 2.90 Å", "O2": "1 P at 1.55 Å, 1 Mo at 2.02 Å (P–O–Mo 138°) and 1 Ba at 3.09 Å"}, "shortest_distances_of_other_pairs_Å": {"Ba–Mo": 3.91}, "lowest_mixture_of_other_formulas": [{"formula": "Ba3Mo2O2(PO4)4", "space_group": "P-1", "share_of_atoms": 0.562, "formation_energy_eV_per_atom": -2.757, "structure_is_from": "the Materials Project"}, {"formula": "BaMo2(P2O7)2", "space_group": "C2/c", "share_of_atoms": 0.438, "formation_energy_eV_per_atom": -2.575, "structure_is_from": "the Materials Project"}], "energy_above_that_mixture_meV_per_atom": -14}, "measured": ["Measured on BaMoP2O8 (C2/m): volume 14.06 Å³/atom (diffraction)."], "structure": {"cell": {"a": 4.908, "c": 7.824}, "sites": [["Ba", "1a", 0, 0, 0], ["Mo", "1b", 0, 0, 0.5], ["P", "2d", "1/3", "2/3", 0.2739], ["O", "2d", "1/3", "2/3", 0.0805], ["O", "6g", 0.0619, 0.3487, 0.339]], "relaxed_in": "r²SCAN+U (U = 2.7 eV on Mo)", "before_relaxation": {"source": "a calculated one from the Alexandria database", "space_group": "P-3", "cell": {"a": 5.001, "c": 7.952}, "sites": [["Ba", "1a", 0, 0, 0], ["Mo", "1b", 0, 0, 0.5], ["P", "2d", "1/3", "2/3", 0.274], ["O", "2d", "1/3", "2/3", 0.082], ["O", "6g", 0.0692, 0.3494, 0.3385]]}}, "notes_on_the_results": {"notes": ["The lowest orders that were compared lie within 1 meV per magnetic atom of each other, so in this method the crystal would order only below about 10 K, if at all, unless other pairs of spins couple more strongly.", "Through its 12 O, Ba shares faces with 2 Mo, and edges with 6 Ba and 6 P. Through its 6 O, Mo shares faces with 2 Ba, and corners with 6 P. Through its 4 O, P shares edges with 3 Ba, and corners with 3 Mo.", "The crystal lies 6 meV per atom above another structure of this formula, one from the Materials Project in space group P-1. That structure has a formation energy of −2.697 eV per atom and 14.3 Å³ per atom, and is listed with 12 atoms in its primitive cell. On its own mesh of k-points, that structure's gap is 1.5 eV in r²SCAN+U (a full calculation may find another magnetic order, and a gap that differs by about 1 eV).", "Another structure of this formula, a measured one (COD 1001653) in space group C2/m, lies 4 meV per atom below the crystal, which counts as a tie, and its volume is about 4% larger.", "The magnetic order is undecided, since the lowest states are too close to rank with confidence.", "Occupations of the d shells' natural orbitals, out of 1 for each spin, with U = 2.7 eV on Mo: Mo, majority 0.98 × 2, 0.33 × 2, 0.28 and minority 0.30 × 2, 0.20, 0.13 × 2.", "The electrons with a U may settle in several states, and this is the lowest that a search found in this cell.", "The band gap is indirect, from L to Γ. Both edges of the gap belong to the majority spin. The least direct gap within one spin lies at M."]}, "run_times": {"relaxation_and_ground_state": ["The learned potential PET-MAD, first guess at the structure, which DFT may not use (12 atoms): 13 s on 4 vCPUs (AMD EPYC).", "r²SCAN+U single point, 7 runs (spin-polarised): from 7 s (12 atoms, 36 k-points, light settings) to 17 s (24 atoms, 36 k-points, light settings) on 4 vCPUs (AMD EPYC), summing to 82 s.", "r²SCAN+U single point, 4 runs (spin-polarised): from 10 s (12 atoms, 288 k-points) to 22 s (24 atoms, 144 k-points) on 16 vCPUs (AMD EPYC), summing to 54 s.", "r²SCAN+U search for the lowest filling of the orbitals, 2 runs (12 atoms, 18 k-points, spin-polarised, light settings): 7 to 91 s each on 4 vCPUs (AMD EPYC).", "r²SCAN+U relaxation (12 atoms, 75 k-points, spin-polarised, 8 steps): 12 s on 16 vCPUs (AMD EPYC).", "r²SCAN+U single point (12 atoms, 75 k-points, light settings): 7 s on 4 vCPUs (AMD EPYC).", "r²SCAN+U single point with band energies, 3 runs (12 atoms, 288 k-points, spin-polarised): from 11 s (bands at 48 k-points) to 14 s (bands at 30 k-points) on 16 vCPUs (AMD EPYC), summing to 39 s.", "Together these used 41 vCPU-minutes."]}}